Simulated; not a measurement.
{"subject": "A step of wet etching: the Si–H bond of SiH₂(NH₂)–H, attacked in water by H₂O₂, as an oxidant, with 3 further water molecules", "context": "The cluster is a free molecule that stands for one site of hydrogen-rich nitride or polysilazane, with no lattice to hold it. The etchant is met in peroxide baths. Clusters and etchants are crossed systematically, so this needn't be a workable etch, and one step's rate isn't a film's etch rate.", "cluster_smiles": "N[SiH2:1][H:2]", "etchant_smiles": "[OH:3][OH:4]", "numbered_atoms": "1 is the centre, 2 leaves it, and 3 or an atom like it attacks, and parts from 4. Protons on N, O, S and halogens are free to move, so the names are of the starting forms.", "total_charge": 0, "method": {"search": "A learned potential (OrbMol-v2), with a correction for the solvent that we fitted to DFT, searched at random for the complexes, intermediates and saddles, with protons passing directly or by way of the other molecules. It kept only paths on which the named etchant breaks the named bond, though a water may bind the centre too, and which leave the cluster's other bonds whole. So an attack by another of the molecules, on another bond or on a capping group may be faster. Most of that search ran on a quicker network that we taught to copy the potential, which then refined the lowest. All structures are closed shells, so no path by way of radicals, or of the solid's own electrons and holes, was searched.", "structures_and_vibrations": "B3LYP-D4 in PySCF, in a C-PCM continuum of water with SMD's radii (but at least 2 Å for metals), then converged the lowest candidates, followed each saddle downhill to both its ends by relaxations in short steps, and gave the vibrations, by differences of its forces. Its basis is def2-SVP on H to F, and def2-TZVP on heavier atoms without the main groups' f functions, with diffuse functions on N, chalcogens and halogens. Every structure, vibration and energy here is from DFT or beyond. ", "energies": "Final energies are single points by PySCF, in the def2-TZVPD basis with density fitting, in SMD's continuum of water at 25 °C, with SMD18's radii for Br and I and at least 2 Å for each metal. Elements past Kr have def2's scalar-relativistic core potentials, and there is no other relativity, no spin–orbit coupling and no counterpoise correction. The second continuum is C-PCM, with 1.2 times the van der Waals radii (1.32 Å for H, and at least 2.4 Å for metals) and no surface tensions. The values in a vacuum are on the same structures. There most ions with two or more negative charges don't bind their last electrons, which only the basis holds in. CCSD(T) is a composite estimate of its basis limit in a vacuum, with ωB97M-V's solvation energy added: Hartree–Fock in quadruple zeta, MP2's correlation extrapolated from triple and quadruple zeta (both by PySCF), and Psi4's DLPNO-CCSD(T) less its local MP2 in triple zeta, with its normal cut-offs, but for a tight one on pairs and looser ones on triples. The bases are jun-cc-pV(n+d)Z for H, B to F and Al to Cl, cc-pwCVnZ for the d block, and aug-cc-pwCVnZ less its highest diffuse shell for the heavier p block, with core potentials from Cu on. The d block's outer cores and the heavier p block's d shells are correlated, and other cores are frozen. On 14 small reactions of ours, the local approximation was 0.014 eV (0.6% of their mean size) from canonical CCSD(T) on average, and at most 0.04 eV (3%), and bound every complex a little too weakly.", "charges_and_bond_orders": "Charges, Wiberg's bond orders (both in intrinsic atomic orbitals) and frontier levels are ωB97M-V's in SMD. Atoms are numbered by their lines in that point's own structure, and angles are in degrees.", "free_energies": "A free energy adds to each method's energy the zero-point and thermal terms of a rigid rotor and harmonic oscillator, with Grimme's free-rotor entropy for soft modes, at 1 mol/L. Each state is the lowest arrangement that was found for it, with no symmetry number or entropy of conformers, so values are for one bond. Changes of conformer and of hydrogen bonds, the moves of protons away from an intermediate's centre or within the reactants' and products' complexes, and a metal's uptake of water are all taken to be fast.", "barriers_and_rates": "The barrier is the largest rise in free energy along the path, from the separate reactants, their complex, or any intermediate that is reached before that rise's top. B3LYP-D4, with estimated thermal terms, judges which minima off the path are so reached. But where such a minimum seemed deep enough to raise the barrier, and its way in lay within about 30 kJ/mol of that top, ωB97M-V at 25 °C settles it for all methods. Every method's barrier is along the path that is lowest by ωB97M-V, which needn't be its own lowest. Rates are Eyring's, with no tunnelling or recrossing. The continuum is that of pure water at 25 °C at every temperature, which is a rough stand-in for a hot or concentrated bath, and its own entropy is counted in the energy. Bringing molecules together costs a gas's entropy here, so a barrier from the separate reactants probably grows too fast with temperature, by roughly 15 kJ/mol in 100 K, and these rates give no reliable activation energy."}, "known_errors": "These calculations missed their check against measurements, in every method. On 31 measured rates of molecules in water, ωB97M-V's barriers are 13 kJ/mol (17%) off on average, which is over a hundredfold in rate. It orders 49 of 53 clearly different pairs of molecules' rates rightly, but its differences are about as far off as the measured ones are large. Against 19 etch rates of Si, Ge and their compounds, each taken as one site's barrier, it's 27 kJ/mol (30%) off, and orders only 16 of 21 clear pairs rightly, so it doesn't predict selectivities. Its 22 activation energies are 30 kJ/mol (51%) too low on average. No molecule tested an oxidation, fluoride's attack on Si, or any bond of Si or Ge but Si–O, and nothing tested HfO₂, ZrO₂, a low-k film or any III–V compound but AlN. For Si–Si and Si–H bonds, ωB97M-V's barriers are 4 kJ/mol (5%) off on average against five etch rates of silicon, in baths with no oxidant. In our oxidations by peroxides, ωB97M-V is on average 14 kJ/mol (about 12% of the barrier) above CCSD(T) at 100 highest saddles whose O–O is over 1.7 Å, by up to 49, but on average level with it at 292 shorter ones. So a barrier with a long O–O is probably too high, and its choice between two mechanisms with unlike O–O lengths is unreliable. The products' complex is the lowest oxidised form that was found, which may lie further steps beyond the last saddle. In our own tests, three new searches in place of the one, with an earlier and less thorough way of following them up, moved 102 barriers by 4 kJ/mol (6%) on average, 13 of them by over 10, and by at most 26. Converging and vibrating the structures again in a triple-zeta basis on every atom moved 21 smaller cases' barriers by 1.2 kJ/mol (1.4%) on average, and by at most 4. The forces leave out the grid's response. Adding it, on a finer grid, moved 34 structures' free energies by 0.3 kJ/mol on average (0.4% of a typical barrier), and by at most 3.", "separate_reactants": {"about": "The zero of every level is the cluster alone at 1 mol/L, and the etchant together with its waters at 1 mol/L, each in the continuum.", "cluster": {"centre": "Si2", "centre's_charge": 0.96, "centre's_neighbours": [{"atoms": "Si2–H5", "group": "H, which leaves", "length_ang": 1.484, "bond_order": 0.93, "charge": -0.17}, {"atoms": "Si2–N1", "group": "NH₂", "length_ang": 1.726, "bond_order": 0.86, "charge": -1.05, "hydrogen_bonds_accepted": 0, "angle_from_the_leaving_atom": 108}, {"atoms": "Si2–H6", "group": "H", "length_ang": 1.485, "bond_order": 0.93, "charge": -0.17, "angle_from_the_leaving_atom": 110}, {"atoms": "Si2–H7", "group": "H", "length_ang": 1.493, "bond_order": 0.88, "charge": -0.2, "angle_from_the_leaving_atom": 107}], "highest_filled_eV": -9.718, "lowest_empty_eV": 1.285}, "etchant_with_its_waters": {"molecules": "H₂O₂ + 3 H₂O", "highest_filled_eV": -10.452}}, "mechanism": "oxidation in several steps", "lowest_path_found": [{"point": "the reactants' complex", "molecules": "SiH₅N + H₂O₂ + 3 H₂O", "free_energy_at_25_C_kJ_per_mol": {"ωB97M-V": 18.8, "PBE0-D3(BJ)": 11.3, "r²SCAN-D4": 12.2, "LC-ωPBE-D3(BJ)": 17.1, "CCSD(T)": 22.1, "ωB97M-V in C-PCM": 21.1}, "energy_without_thermal_terms_by_ωB97M-V_kJ_per_mol": -29.0, "centre": "Si2", "centre's_charge": 0.95, "centre's_neighbours": [{"atoms": "Si2–H3", "group": "H, which leaves", "length_ang": 1.481, "bond_order": 0.94, "charge": -0.16}, {"atoms": "Si2–N1", "group": "NH₂", "length_ang": 1.751, "bond_order": 0.81, "charge": -0.99, "hydrogen_bonds_accepted": 1, "angle_from_the_leaving_atom": 108}, {"atoms": "Si2–H11", "group": "H", "length_ang": 1.487, "bond_order": 0.91, "charge": -0.17, "angle_from_the_leaving_atom": 109}, {"atoms": "Si2–H12", "group": "H", "length_ang": 1.481, "bond_order": 0.94, "charge": -0.16, "angle_from_the_leaving_atom": 110}]}, {"point": "held point 1", "what": "No lower saddle was found for this part, in which Si2–O5 forms. In its place this is the structure relaxed with Si2–O5 held apart, from which DFT falls to the bonded side when it's let go.", "force_left_on_that_bond_eV_per_ang": 0.03, "free_energy_at_25_C_kJ_per_mol": {"ωB97M-V": 70.5, "PBE0-D3(BJ)": 63.5, "r²SCAN-D4": 59.3, "LC-ωPBE-D3(BJ)": 67.8, "CCSD(T)": 75.8, "ωB97M-V in C-PCM": 76.2}, "energy_without_thermal_terms_by_ωB97M-V_kJ_per_mol": 21.0, "centre": "Si2", "centre's_charge": 0.94, "centre's_neighbours": [{"atoms": "Si2–H3", "group": "H, which leaves", "length_ang": 1.477, "bond_order": 0.94, "charge": -0.14}, {"atoms": "Si2–N1", "group": "NH₃", "length_ang": 1.823, "bond_order": 0.67, "charge": -0.8, "hydrogen_bonds_accepted": 0, "angle_from_the_leaving_atom": 105}, {"atoms": "Si2–O5", "group": "O(O)", "length_ang": 3.369, "bond_order": 0, "charge": -0.6, "hydrogen_bonds_accepted": 2, "angle_from_the_leaving_atom": 170}, {"atoms": "Si2–H11", "group": "H", "length_ang": 1.473, "bond_order": 0.95, "charge": -0.13, "angle_from_the_leaving_atom": 112}, {"atoms": "Si2–H12", "group": "H", "length_ang": 1.471, "bond_order": 0.95, "charge": -0.13, "angle_from_the_leaving_atom": 112}]}, {"point": "intermediate 1", "what": "an adduct", "molecules": "SiH₇NO₂ + 3 H₂O", "free_energy_at_25_C_kJ_per_mol": {"ωB97M-V": -20.7, "PBE0-D3(BJ)": -23.6, "r²SCAN-D4": -28.8, "LC-ωPBE-D3(BJ)": -20.6, "CCSD(T)": -17.0, "ωB97M-V in C-PCM": -23.5}, "energy_without_thermal_terms_by_ωB97M-V_kJ_per_mol": -77.3, "centre": "Si2", "centre's_charge": 0.97, "centre's_neighbours": [{"atoms": "Si2–H3", "group": "H, which leaves", "length_ang": 1.483, "bond_order": 0.9, "charge": -0.2}, {"atoms": "Si2–N1", "group": "NH₃", "length_ang": 2.077, "bond_order": 0.39, "charge": -0.77, "hydrogen_bonds_accepted": 0, "angle_from_the_leaving_atom": 87}, {"atoms": "Si2–O5", "group": "O(O)", "length_ang": 1.795, "bond_order": 0.51, "charge": -0.55, "hydrogen_bonds_accepted": 1, "angle_from_the_leaving_atom": 96}, {"atoms": "Si2–H11", "group": "H", "length_ang": 1.484, "bond_order": 0.9, "charge": -0.2, "angle_from_the_leaving_atom": 117}, {"atoms": "Si2–H12", "group": "H", "length_ang": 1.486, "bond_order": 0.89, "charge": -0.2, "angle_from_the_leaving_atom": 121}]}, {"point": "saddle 1", "what": "Between the two ends of its descents, H3–O5 forms, Si2–H3 breaks and O4–O5 breaks.", "unstable_mode_per_cm": "701i", "that_mode_mostly_changes": ["O4–O5"], "free_energy_at_25_C_kJ_per_mol": {"ωB97M-V": 77.1, "PBE0-D3(BJ)": 53.8, "r²SCAN-D4": 17.7, "LC-ωPBE-D3(BJ)": 95.2, "CCSD(T)": 65.4, "ωB97M-V in C-PCM": 75.3}, "energy_without_thermal_terms_by_ωB97M-V_kJ_per_mol": 24.6, "centre": "Si2", "centre's_charge": 1.09, "centre's_neighbours": [{"atoms": "Si2–H3", "group": "H, which leaves", "length_ang": 1.605, "bond_order": 0.55, "charge": -0.13}, {"atoms": "Si2–N1", "group": "NH₃", "length_ang": 1.916, "bond_order": 0.49, "charge": -0.78, "hydrogen_bonds_accepted": 0, "angle_from_the_leaving_atom": 160}, {"atoms": "Si2–O4", "group": "O(O)", "length_ang": 1.695, "bond_order": 0.68, "charge": -0.58, "hydrogen_bonds_accepted": 0, "angle_from_the_leaving_atom": 62}, {"atoms": "Si2–H11", "group": "H", "length_ang": 1.487, "bond_order": 0.87, "charge": -0.2, "angle_from_the_leaving_atom": 97}, {"atoms": "Si2–H12", "group": "H", "length_ang": 1.487, "bond_order": 0.87, "charge": -0.2, "angle_from_the_leaving_atom": 97}], "other_changing_bonds": [{"atoms": "O4–O5", "length_ang": 1.722, "bond_order": 0.68}]}, {"point": "the products' complex", "molecules": "SiH₇NO₂ + 3 H₂O", "free_energy_at_25_C_kJ_per_mol": {"ωB97M-V": -448.8, "PBE0-D3(BJ)": -443.8, "r²SCAN-D4": -451.0, "LC-ωPBE-D3(BJ)": -449.7, "CCSD(T)": -457.1, "ωB97M-V in C-PCM": -448.1}, "energy_without_thermal_terms_by_ωB97M-V_kJ_per_mol": -511.4, "centre": "Si2", "centre's_charge": 1.34, "centre's_neighbours": [{"atoms": "Si2–H3", "group": "H(O), which leaves", "length_ang": 2.334, "bond_order": 0, "charge": 0.39}, {"atoms": "Si2–N1", "group": "NH₃", "length_ang": 2.087, "bond_order": 0.37, "charge": -0.77, "hydrogen_bonds_accepted": 0}, {"atoms": "Si2–O4", "group": "OH", "length_ang": 1.753, "bond_order": 0.59, "charge": -0.9, "hydrogen_bonds_accepted": 1}, {"atoms": "Si2–O6", "group": "OH", "length_ang": 1.68, "bond_order": 0.7, "charge": -0.9, "hydrogen_bonds_accepted": 1}, {"atoms": "Si2–H11", "group": "H", "length_ang": 1.487, "bond_order": 0.85, "charge": -0.24}, {"atoms": "Si2–H12", "group": "H", "length_ang": 1.483, "bond_order": 0.84, "charge": -0.24}]}], "other_minima": [{"point": "intermediate 2", "what": "an adduct", "molecules": "SiH₇NO + H₂O₂ + 2 H₂O", "free_energy_at_25_C_kJ_per_mol": {"ωB97M-V": -8.5, "PBE0-D3(BJ)": -12.0, "r²SCAN-D4": -14.9, "LC-ωPBE-D3(BJ)": -10.2, "CCSD(T)": -5.4, "ωB97M-V in C-PCM": -11.1}, "energy_without_thermal_terms_by_ωB97M-V_kJ_per_mol": -67.8, "centre": "Si2", "centre's_charge": 0.98, "centre's_neighbours": [{"atoms": "Si2–H3", "group": "H, which leaves", "length_ang": 1.484, "bond_order": 0.9, "charge": -0.2}, {"atoms": "Si2–N1", "group": "NH₃", "length_ang": 2.115, "bond_order": 0.38, "charge": -0.77, "hydrogen_bonds_accepted": 0, "angle_from_the_leaving_atom": 85}, {"atoms": "Si2–O8", "group": "OH", "length_ang": 1.787, "bond_order": 0.53, "charge": -0.86, "hydrogen_bonds_accepted": 2, "angle_from_the_leaving_atom": 97}, {"atoms": "Si2–H11", "group": "H", "length_ang": 1.481, "bond_order": 0.91, "charge": -0.19, "angle_from_the_leaving_atom": 120}, {"atoms": "Si2–H12", "group": "H", "length_ang": 1.484, "bond_order": 0.9, "charge": -0.2, "angle_from_the_leaving_atom": 118}]}], "net_reaction": {"about": "That bond's reaction with the neutral reagent, between separate molecules in the continuum with no explicit water, each at 1 mol/L but for water, which is pure. The path's own products may differ from these, as by taking up water. Against eight measured equilibria, ωB97M-V's net reactions are 28 kJ/mol (109%) too favourable for the four in which HF replaces a borate's OH, and 6 (47%) off on average for the rest.", "smiles": "N[SiH3] + OO >> N[SiH2]O + O", "free_energy_at_25_C_kJ_per_mol": {"ωB97M-V": -439.5, "PBE0-D3(BJ)": -432.8, "r²SCAN-D4": -435.6, "LC-ωPBE-D3(BJ)": -439.6, "CCSD(T)": -450.9, "ωB97M-V in C-PCM": -436.5}, "energy_without_thermal_terms_by_ωB97M-V_kJ_per_mol": -455.3}, "other_saddles_or_held_points": {"about": "These are the structures' own B3LYP-D4 energies, with no thermal terms, above the reactants' complex. None is on the paths above.", "list": [{"between": ["intermediate 2", "an adduct"], "is_a_saddle": true, "energy_kJ_per_mol": 28.7, "changing_bonds_ang": ["O–H 1.30", "O–H 1.11", "O–H 1.14", "O–H 1.34"]}, {"between": ["intermediate 1", "an adduct"], "is_a_saddle": true, "energy_kJ_per_mol": 30.8, "changing_bonds_ang": ["Si–O 2.76"]}, {"between": ["the reactants' complex", "an adduct"], "is_a_saddle": true, "energy_kJ_per_mol": 35.8, "changing_bonds_ang": ["N–H 1.21", "Si–O 2.50", "O–H 1.32"]}, {"between": ["an adduct", "an adduct"], "is_a_saddle": true, "energy_kJ_per_mol": 38.5, "changing_bonds_ang": ["Si–O 2.52"]}, {"between": ["intermediate 2", "an adduct"], "is_a_saddle": true, "energy_kJ_per_mol": 52.3, "changing_bonds_ang": ["Si–O 1.96", "O–H 1.45", "O–H 1.44", "O–H 1.06", "O–H 1.20", "O–H 1.22", "O–H 1.06"]}]}, "starts_in_the_search": 9534, "series": ["Si–H, with H or NH₂ on the centre, in which what changes is the number of NH₂ groups on the centre", "SiH₂(NH₂)–H with each etchant"], "structures_ang": {"the separate cluster": ["N -0.446 -0.321 -0.923", "Si 0.387 0.194 0.498", "H -0.854 -1.256 -0.936", "H -1.079 0.334 -1.383", "H 1.390 -0.844 0.846", "H 1.064 1.480 0.193", "H -0.462 0.414 1.705"], "the reactants' complex": ["N -1.685 -0.111 1.580", "Si -1.474 1.481 0.881", "H -0.034 1.819 0.959", "O -0.106 -1.982 0.384", "O -0.733 -2.173 -0.899", "O 2.519 -1.178 0.236", "O 2.146 1.130 -1.157", "O 0.037 -0.087 -2.408", "H -1.414 -0.186 2.564", "H -2.631 -0.493 1.497", "H -2.251 2.545 1.570", "H -1.914 1.408 -0.532", "H -0.698 -1.290 0.835", "H -0.408 -1.395 -1.439", "H 1.582 -1.483 0.312", "H 2.838 -1.109 1.148", "H 2.349 0.350 -0.580", "H 1.809 1.807 -0.550", "H -0.709 0.533 -2.424", "H 0.777 0.416 -1.980"], "held point 1": ["N -0.783 -0.693 1.238", "Si 0.948 -0.465 1.765", "H 1.170 -1.470 2.825", "O -1.313 1.488 -0.347", "O 0.049 1.413 -0.883", "O 1.397 3.269 0.383", "O 0.240 -0.777 -2.253", "O -0.840 -2.701 -0.714", "H -1.433 -0.812 2.025", "H -1.124 0.128 0.668", "H 1.062 0.908 2.283", "H 1.787 -0.723 0.584", "H -1.875 1.328 -1.124", "H 0.149 0.090 -1.721", "H 0.864 2.570 -0.116", "H 1.382 4.049 -0.189", "H -0.199 -0.611 -3.100", "H -0.428 -2.060 -1.357", "H -0.878 -1.536 0.614", "H -0.176 -3.395 -0.583"], "intermediate 1": ["N 0.605 -2.746 2.172", "Si 0.860 -1.357 0.649", "H 2.316 -1.607 0.782", "O 1.793 0.902 -0.464", "O 0.979 -0.261 -0.768", "O -0.026 2.686 0.425", "O -0.867 0.375 -2.631", "O -2.085 2.440 -1.349", "H 0.950 -3.675 1.910", "H 1.106 -2.476 3.025", "H 0.261 -0.365 1.575", "H 0.005 -2.246 -0.181", "H -0.195 0.104 -1.950", "H -1.426 -0.406 -2.759", "H 1.119 1.560 -0.131", "H -0.362 2.405 1.290", "H -1.704 1.696 -1.884", "H -0.808 2.640 -0.183", "H -0.380 -2.861 2.432", "H -2.142 3.191 -1.959"], "saddle 1": ["N 1.277 -0.480 0.356", "Si 1.524 1.313 -0.274", "H 1.183 2.823 -0.696", "O -0.068 1.854 -0.065", "O -1.246 0.779 0.585", "O -2.128 -0.361 -1.704", "O -0.283 -0.200 2.941", "O -0.083 -2.162 -1.601", "H 2.197 -0.930 0.419", "H 0.857 -0.540 1.298", "H 2.589 1.625 0.716", "H 2.063 0.873 -1.588", "H -1.891 1.477 0.793", "H -0.767 0.177 2.165", "H -1.833 0.105 -0.877", "H -2.017 0.287 -2.415", "H -0.779 -0.997 3.181", "H -0.436 -2.987 -1.234", "H 0.713 -1.078 -0.282", "H -0.872 -1.576 -1.718"], "the products' complex": ["N -2.437 0.981 -0.400", "Si -0.826 0.583 0.867", "H 1.113 0.900 2.127", "O 0.450 0.202 2.007", "O -0.718 -0.250 -3.086", "O 0.059 0.453 -0.555", "O 2.642 -0.516 -0.490", "O 1.899 -2.045 1.664", "H -2.653 0.200 -1.027", "H -2.277 1.802 -0.992", "H -1.083 1.954 1.380", "H -1.640 -0.575 1.309", "H 1.341 -1.252 1.889", "H 2.525 -2.136 2.398", "H 0.995 0.145 -0.476", "H -0.450 0.032 -2.178", "H 2.790 -1.045 -1.289", "H -0.970 0.571 -3.532", "H -3.283 1.169 0.146", "H 2.520 -1.172 0.238"], "intermediate 2": ["N -2.213 -0.091 -2.967", "Si -1.057 -0.601 -1.271", "H -0.217 -1.356 -2.234", "O -0.679 0.404 2.417", "O 0.231 -0.180 3.375", "O 2.443 0.147 0.195", "O 2.490 1.137 2.728", "O -0.064 -0.935 0.176", "H -2.586 -0.918 -3.444", "H -1.669 0.430 -3.662", "H -0.874 0.860 -1.116", "H -2.299 -1.250 -0.783", "H 2.361 2.098 2.710", "H 1.072 0.332 3.211", "H -0.480 -0.113 1.584", "H 2.525 0.861 1.776", "H 0.030 -1.875 0.396", "H 2.469 0.801 -0.520", "H -3.017 0.496 -2.723", "H 1.534 -0.247 0.152"]}, "run_times": ["search by a learned potential (OrbMol-v2) plus a model of solvation, 2 runs (13 to 20 atoms): 121 to 2,090 s each on 16 vCPUs (AMD EPYC).", "convergence of saddles, with the descents to their ends, by B3LYP-D4 in C-PCM water, in PySCF, 7 runs (20 atoms): 269 to 524 s each on 4 vCPUs (AMD EPYC, Intel Xeon).", "relaxation of the lowest candidates by B3LYP-D4 in C-PCM water, in PySCF, 9 runs (3 to 20 atoms): 17 to 271 s each on 4 vCPUs (AMD EPYC, Intel Xeon).", "vibrations by B3LYP-D4 in C-PCM water, in PySCF, 6 runs (20 atoms): 175 to 423 s each on 16 vCPUs (AMD EPYC).", "search by a learned potential (OrbMol-v2) plus a model of solvation, 4 runs (3 to 8 atoms): 10 to 176 s each on 4 vCPUs (AMD EPYC).", "vibrations by B3LYP-D4 in C-PCM water, in PySCF, 5 runs (3 to 13 atoms): 7 to 184 s each on 4 vCPUs (AMD EPYC, Intel Xeon).", "def2-TZVPD single points in PySCF, in four functionals in SMD water, and in ωB97M-V also in C-PCM and a vacuum, 11 runs (3 to 20 atoms): 18 to 313 s each on 4 vCPUs (AMD EPYC, Intel Xeon)."]}